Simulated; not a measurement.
{"formula": "Mo5SiB2", "space_group": "I4/mcm", "property": "surface energy and work function", "of": {"face": "(1 0 1)", "terminations": ["Mo, with Si at 0.29 Å beneath it as cut", "B, with Mo at 0.49 Å beneath it as cut"]}, "method": {"name": "r²SCAN on a slab", "program": "dft", "known_error": "In our r²SCAN tests, work functions were 0.2 eV too low on average and up to 0.7 (37 faces of 16 crystals), and five elements' mean surface energies within 21% of measurement; compounds' are untested."}, "notes": ["The surface stress is rough: in our test on one face of a metal, it went from 0.8 to 1.9 N/m with the mesh and the thickness.", "The slab's two sides differ, so its energy and stress are their means, and any pair of numbers is in the order of the terminations.", "The slab is bare and stoichiometric. A learned potential (PET-OMat) chose its cut and starting positions, from which r²SCAN relaxed it, with its middle held. A reconstruction may have been missed, and no other thickness was tried."], "values": {"mean_surface_energy_J_per_m2": 3.12, "work_function_eV": [4.0, 4.51], "mean_tensile_surface_stress_averaged_over_directions_N_per_m": 2.9, "outer_atoms_move_out_from_slab_middle_A": [{"Mo": -0.23}, {"B": -0.18}]}, "structure": {"cell": {"a": 6.021, "c": 11.098}, "sites": [["Mo", "4c", 0, 0, 0], ["Mo", "16l", 0.1653, 0.6653, 0.1389], ["Si", "4a", 0, 0, 0.25], ["B", "8h", 0.3804, 0.8804, 0]], "relaxed_in": "r²SCAN", "starting_structure": "a measured one from the Crystallography Open Database", "slab": {"atoms": 32, "thickness_A": 10.6, "surface_cell": {"a": 6.02, "b": 6.99, "gamma": 115.5}}}, "ground_state": {"method": "r²SCAN", "program": "dft", "energy_above_hull_meV_per_atom": 3, "magnetic_order": "none"}, "notes_on_the_results": {"notes": ["The cut breaks 39.5 Mo–Mo (2.73 to 3.18 Å), 18.4 Mo–B (2.32 to 2.40 Å) and 13.2 Mo–Si (2.56 to 2.77 Å) bonds per nm², for the two new faces together.", "Another cut of this face gives 3.17 J/m², as the mean of its two sides.", "Another cut of this face gives 3.2 J/m²."]}, "run_times": {"this_property": ["The learned potential PET-OMat, first guess at the structure, which DFT may not use (16 atoms): 9 s on 4 vCPUs (AMD EPYC).", "The learned potential PET-OMat, screening and relaxations of candidate slabs, 3 runs (at most 112 atoms): from 71 s (1 face) to 2.9 min (13 faces) on 16 vCPUs (AMD EPYC), summing to 5.5 min.", "r²SCAN relaxation in a fixed cell (32 atoms, 36 k-points, cell with vacuum, 5 steps): 72 s on 4 vCPUs (Intel Xeon 6975P-C).", "r²SCAN relaxation in a fixed cell, 6 runs (cell with vacuum): from 26 s (64 atoms, 25 k-points, 6 steps) to 3.6 min (96 atoms, 18 k-points, 7 steps) on 16 vCPUs (AMD EPYC), summing to 9.1 min.", "r²SCAN single point, 2 runs: 38 s (32 atoms, 81 k-points, cell with vacuum) and 53 s (16 atoms, 972 k-points) on 4 vCPUs (Intel Xeon 6975P-C).", "r²SCAN single point, 10 runs: from 19 s (16 atoms, 1,024 k-points) to 3.7 min (96 atoms, 32 k-points, cell with vacuum) on 16 vCPUs, summing to 14 min.", "r²SCAN single point (32 atoms, 588 k-points): 5 s on one H100 GPU.", "Together these used 7.9 vCPU-hours and 5 s of an H100.", "These runs were for 7 cuts of its faces together."]}}